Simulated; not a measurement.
{"formula": "MgGeN2", "space_group": "I-42d", "property": "piezoelectric response", "method": {"name": "r²SCAN, from the Berry phases and stresses of strained cells, the Born charges and the vibrations at Γ, at 0 K", "program": "dft", "known_error": "In our tests of r²SCAN on three crystals like wurtzite, d₃₃ was 2 to 20% from the measured one, and a soft crystal's coefficients, or those whose electrons' and atoms' parts largely cancel, can be much further off."}, "notes": ["The coefficients are the independent ones of one domain, in Voigt's notation, with x along a and y in the plane of a and b. e is for a held strain, and d for a free crystal. Both change sign in the inverted crystal.", "The remaining notes are on the crystal's structure and ground state.", "The gap in r²SCAN is typically 20 to 30% too narrow, by our tests."], "values": {"largest_longitudinal_e_C_per_m2": 0.71, "largest_longitudinal_d_pC_per_N": 2.8, "largest_shear_d_pC_per_N": 8.1, "size_of_hydrostatic_d_pC_per_N": 0.0, "largest_longitudinal_g_mV_m_per_N": 35.1, "largest_thickness_coupling_k2_percent": 1.9, "largest_shear_thickness_coupling_k2_percent": 4.5, "largest_clamped_film_e31f_C_per_m2": 0.9, "largest_harvesting_figure_GPa": 9.5, "e_C_per_m2": {"e14": 0.48, "e36": 0.9}, "d_pC_per_N": {"d14": 3.3, "d36": 8.1}, "elastic_constants_GPa": {"C11": 257, "C12": 104, "C13": 141, "C33": 193, "C44": 146, "C66": 110}}, "structure": {"cell": {"a": 4.681, "c": 8.559}, "sites": [["Mg", "4a", 0, 0, 0], ["Ge", "4b", 0, 0, 0.5], ["N", "8d", 0.2889, 0.25, 0.125]], "relaxed_in": "r²SCAN", "starting_structure": "a calculated one from the Alexandria database"}, "ground_state": {"method": "r²SCAN", "program": "dft", "energy_above_hull_meV_per_atom": 27, "magnetic_order": "none"}, "notes_on_the_results": {"notes": ["The longitudinal e is largest in size along (x, y, z) = (0.58, 0.58, 0.58), at +0.71 C/m². Of that, −0.66 comes from the electrons with the atoms held, and +1.37 from the atoms' shifts.", "A plate's most nearly longitudinal thickness vibration has a coupling k² of up to 1.9%, with the plate's normal along (x, y, z) = (0.58, 0.58, 0.57). Along it, the static permittivity with the cell held is 8.7, and the stiffness against stretching is 343 GPa. A shear thickness vibration's k² is up to 4.5%, with the normal along (x, y, z) = (0.74, 0.00, 0.67). Its motion is along (x, y, z) = (0.00, 1.00, 0.00), with an e of 0.68 C/m² in size and a stiffness at zero field of 126 GPa. The static permittivity along that normal is 8.9.", "In a film that its substrate holds in the plane, the transverse coefficient e₃₁,f, which is the charge on its faces for a stretch in the plane, is up to 0.90 C/m² in size, with the film's normal along c. With that normal, e₃₁,f is −0.90 C/m² for a stretch along (x, y, z) = (0.71, −0.71, 0.00), against +0.90 for one across that. Of the −0.90, +0.58 comes from the electrons with the atoms held, and −1.48 from the atoms' shifts, to which the vibration at 498 cm⁻¹ (78% N and 14% Mg, by kinetic energy) gives −0.95. The harvesting figure e₃₁,f²/ε is up to 9.5 GPa, with the normal along c, where the film's relative permittivity is 9.7.", "In size, the largest longitudinal d is 2.8 pC/N, along (x, y, z) = (0.58, 0.58, 0.58). The largest voltage coefficient g of a plate with electrodes on its faces, which is d over the free crystal's permittivity, both along its normal, is 35.1 mV m/N, along (x, y, z) = (0.59, 0.59, 0.55). The largest shear coefficient of any cut is 8.1 pC/N in size, with the field along c, and the shear in the plane normal to the field. The crystal isn't polar, so an equal pressure on all sides gives no polarisation.", "The remaining notes are on the crystal's structure and ground state.", "The crystal lies 27 meV per atom above another structure of this formula, one from the Materials Project in space group Pna2_1."]}, "run_times": {"this_property": ["r²SCAN DFPT Γ-point phonons, permittivity and Born charges with their ground state (8 atoms, 5×5×5 k-mesh, further k-points of its own for the field's response): 35 s on 4 vCPUs (AMD EPYC).", "r²SCAN single point with Berry-phase polarisation, 5 runs (8 atoms, 6×6×6 k-mesh): 4 to 7 s each on 4 vCPUs (AMD EPYC), summing to 27 s.", "Together these used 4.1 vCPU-minutes."]}}